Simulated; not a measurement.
{"step": "TiI4* → TiI3* + I*", "covered_by": "C2H5*, 8 in the cell, or 5.7 a nm²", "face": "Al₃Ti(110)", "about": "Part of a network of reactions for the thermal atomic layer deposition of Al3Ti on itself. The slab was cut from the crystal at rev-vdW-DF2's lattice (a = 3.833, c = 8.610 Å), and is 8.1 Å thick, with its lowest 57% of atoms held and Al outermost. In rev-vdW-DF2 it had the lowest surface energy of 23 endings of 9 low-index faces that aren't polar, each in its smallest cell, at chemical potentials midway between those of the film's equilibria with its two neighbouring solids. In rev-vdW-DF2's tests of this slab with Cl, CO and an adatom, a finer k-mesh than the energies' moved an energy of adsorption by up to 0.03 eV (1.9%), a wider cell (where the site was the same) by 0.007 eV (0.5%), and more held layers by 0.07 eV (4.5%), where the percentages are of those energies' mean size.", "method": "Plane-wave PAW DFT in our DFT code. rev-vdW-DF2 made the structures and vibrations, from starts that learned potentials proposed, and r²SCAN+rVV10, optB88-vdW and RPBE are single points on those structures. optB88-vdW is close kin to rev-vdW-DF2, so their agreement shows little. RPBE has no dispersion, so it binds large fragments too weakly, to the slab and to each other. A star marks what is adsorbed. Energies are electronic, with no zero-point energy unless they say so. PET-MAD ran with D3 dispersion. The slab is Al66Ti18, with its lowest 48 atoms held, in a cell of 1.40 nm² by 30 Å, with a dipole correction. Its k-mesh is 2×2 shifted for structures and 3×3 shifted for energies, which are extrapolated from a Gaussian smearing of 0.2 eV. Each energy had a search for lower electronic states. rev-vdW-DF2's also tested for a magnet, and the other methods have spin only where it found one. In a bond or a structure the slab's atoms are marked (s) and the layer's (l), and z is from the slab's highest atom under the layer alone. Atoms count as bonded within 1.22 times the sum of their covalent radii plus 0.1 Å, and hollows of different stacking aren't told apart. Wavenumbers are with the slab held still, so by the reduced mass the stretch of a bond to one of its atoms is too low, by up to about half where that atom is much the lighter. The layer is held still too, so the stretch of a heavy atom's bond to one of its light atoms can be several times too low. The layer's copies are spectators, and whatever the equation names is added to them. Every structure has that same count, which stay whole on the slab but are arranged anew, and its energy is taken against the layer alone, as its own search arranged it, which needn't be the lowest way. What is added can squeeze the spectators into the rest of a small cell, which can cost more than on a wide face at this coverage. Only a metal atom that is added, bare or in a complex, may bond to spectators, and not if one of its ligands is their like. Any other bond to one counts as another species, and so as another step. Whether such a layer would form, or last at a process's temperature, isn't tested here. Each reactant and product is at its lowest found, in a cell of its own with the whole layer. But TiI4* was sought by landing the free molecule, so a lower form may lie behind a barrier. A path may pass through such a form, and the values still count from the given one.", "the_layer_alone_in_rev-vdW-DF2": {"copies_by_their_bonds": {"C to 1 Al": 8}}, "search": "The learned potential PET-MAD began 18 scans and 40 guesses with the bonds half made, tried tops in 64 further arrangements of the spectators, and refined the lowest. DFT tried 2 of its lowest paths, and a lower one may exist. Moves between sites, of the spectators too, are taken to be faster than the step.", "known_errors": ["Against 15 barriers of small molecules on Ru, Rh, Ir and NiAl, derived from measurements (three are those of functionals that match molecular beams, one of them RPBE), the mean absolute error was 0.41 eV (46% of the mean size) in rev-vdW-DF2, 0.50 (55%) in r²SCAN+rVV10, 0.35 (39%) in optB88-vdW and 0.16 (18%) in RPBE. On average rev-vdW-DF2 put the 7 from the gas 0.56 eV (77%) too low, the 5 splittings on the surface 0.29 eV (31%) too low and the 3 recombinations 0.28 eV (22%) too high. In rev-vdW-DF2, 29 differences between them of over 0.2 eV (0.87 on average) were 58% off, and 86% had the right sign. So rev-vdW-DF2 missed our pass mark (0.2 eV and 25%, with differences under 50% off and 85% right in sign). RPBE met it. Trends between faces are barely tested. No measured case had a halogen, a precursor or a large ligand, or was on Mo or a silicide.", "In all 26 whole reactions that were checked against tabulated enthalpies (of metal halides, carbonyls and RuO₄), all four methods put the way from the gaseous precursor to the film too far uphill, by a mean 1.6 to 1.9 eV a molecule (47% to 57% of the mean size). Their spread doesn't show this error, and how it's shared among the steps is unknown.", "That check is of clean faces. Among spectators only two values were checked, water's binding among O on Ru and CO's barrier to burning among O on Rh (with 0.44 of a layer, against the measured 0.5), and the mean absolute error was 0.18 eV (20% of the mean size) in rev-vdW-DF2, 0.33 (37%) in r²SCAN+rVV10, 0.18 (21%) in optB88-vdW and 0.27 (30%) in RPBE. These are too few for a pass.", "A lower arrangement may exist. A fragment that is no step's reactant has seldom had such a start.", "Of 161 random states and tops on covered faces, a search twice as long from another seed found one lower by over 0.1 eV for 29 (18%), by 1.12 eV at most, and only a higher one for 25. It found one for 1 of the 2 that had none.", "In 14 random cases with no spin in the narrower cells, VASP's r²SCAN+rVV10 gave the saddles' heights over their two ends within 0.008 eV of this program's on average (1.0% of their mean size), and 0.04 eV at worst."], "outcome": "The top is a saddle that was converged on DFT's forces, with a negative curvature along its mode. DFT relaxations from its two sides gave the structures before and after it. Those could stop at 0.05 eV/Å, so either may be a shelf and no true minimum.", "top_above_the_reactants_eV": {"covered": {"rev-vdW-DF2": 1.03, "r²SCAN+rVV10": 0.75, "optB88-vdW": 1.05, "RPBE": 1.96, "range": "1.21 eV, 101% of their mean size (0.30 eV without RPBE)"}, "clean": {"rev-vdW-DF2": 0.09, "r²SCAN+rVV10": 0.04, "optB88-vdW": 0.08, "RPBE": 0.05}}, "top_above_the_free_molecule_eV": {"covered": {"rev-vdW-DF2": 0.55, "r²SCAN+rVV10": 0.25, "optB88-vdW": 0.36, "RPBE": 2.26, "range": "2.01 eV, 235% of their mean size (0.30 eV without RPBE)", "signs": "agree"}, "clean": {"rev-vdW-DF2": -2.35, "r²SCAN+rVV10": -2.63, "optB88-vdW": -2.33, "RPBE": -1.0}}, "rise_of_the_top_from_the_clean_face_eV": {"rev-vdW-DF2": 2.89, "r²SCAN+rVV10": 2.87, "optB88-vdW": 2.69, "RPBE": 3.26, "range": "0.57 eV, 19% of their mean size (0.20 eV without RPBE)", "signs": "agree"}, "rates": {"about": "By transition-state theory, at kT/h over the highest in free energy of the top and the two sides, with no tunnelling, diffusion or count of equivalent paths. Where two fragments meet, a constant is per site, and is to be multiplied by both coverages. The adsorbate's atoms vibrate harmonically on a rigid slab, with imaginary modes and those under 50 cm⁻¹ raised to that, which understates the entropy of what is loosely bound. They leave out the layer's own vibrations and the entropy of its arrangements. The products apart have no energy here, so no rise to them is counted.", "°C": [200, 300, 400], "forward": {"rev-vdW-DF2_zero_point_change_to_the_top_eV": -0.01, "rev-vdW-DF2_prefactor_over_the_top_at_300_°C_per_s": "2.0e+12", "log10_rate_constant_per_s": {"rev-vdW-DF2": [1.5, 3.4, 4.7], "r²SCAN+rVV10": [4.5, 5.8, 6.8], "optB88-vdW": [1.3, 3.2, 4.6], "RPBE": [-8.4, -4.8, -2.2], "range": [12.9, 10.6, 9.0], "range_without_RPBE": [3.2, 2.6, 2.2]}}, "from_the_gas": {"about": "Of an ideal gas that is trapped at every collision, and then either leaves or takes this step, on 15 sites a nm². It assumes a free way to where the path begins, which may be a ready hole in the layer, so the real chance may be orders of magnitude lower.", "collisions_per_site_and_s_at_10_Pa": [3400.0, 3100.0, 2900.0], "log10_chance_per_collision_if_the_way_in_is_free": {"rev-vdW-DF2": [-11.3, -10.1, -9.2], "r²SCAN+rVV10": [-8.1, -7.4, -7.0], "optB88-vdW": [-9.3, -8.5, -7.8], "RPBE": [-29.5, -25.1, -22.0], "range": [21.4, 17.7, 15.0], "range_without_RPBE": [3.2, 2.7, 2.2]}}}, "in_rev-vdW-DF2": {"apart": {"TiI4*": "it lies clear of the slab"}, "along_the_path": {"before": {"eV_against_the_top_on_the_structures_mesh": -0.7, "parting_Ti1–I5_Å": 2.62, "bonded": "I to 1 Al"}, "top": {"eV_against_the_top_on_the_structures_mesh": 0.0, "parting_Ti1–I5_Å": 3.76, "bonded": "I to 2 Al; Ti to a spectator's C"}, "after": {"eV_against_the_top_on_the_structures_mesh": -0.16, "parting_Ti1–I5_Å": 5.02, "bonded": "I to 2 Al; Ti to a spectator's C; Ti to a spectator's H"}}, "at_the_top": {"bonds_to_the_slab_Å": {"I5–Al(s)": [2.81, 2.88]}, "own_bonds_Å": {"Ti1–I2": 2.58, "Ti1–I3": 2.59, "Ti1–I4": 2.57}, "bader_charge_e": "not given, as its basins were doubtful", "work_function_eV": {"the_layer_alone": 4.45, "with_it": 4.92}, "moment_of_the_cell_μB": 0.7, "wavenumbers_cm-1": "4 24 26 36 41 44 51 57 61 67 85 94 222 274 284", "to_the_nearest_spectators_Å": ["Ti1–C(l) 2.60", "Ti1–H(l) 2.77", "I5–H(l) 2.94"], "structure_Å": "Ti1 0.00 0.00 4.71; I2 -2.35 0.90 5.30; I3 0.12 -2.40 5.68; I4 1.62 1.39 6.14; I5 -0.49 2.74 2.18; Al(s) -1.88 2.82 -0.34; Al(s) 0.82 2.78 -0.31; C(l) 1.57 -0.59 2.73; H(l) -0.98 -0.61 2.20; H(l) 2.26 2.16 3.07"}}, "notes": ["TiI4* is bound differently on the clean face (Ti to 4 Al and 1 Ti; I to 1 Al (×4)), so the two faces' values are of unlike states.", "The two faces' tops are bound in unlike ways, so their difference includes a change of path.", "In RPBE the reactant lies above the free molecule at this structure, so barriers and rates from that state mean little there."], "doubts": ["Some of these results are doubtful; see the notes after them."], "notes_on_the_results": {"doubts": ["TiI4* on the clean face has a moment in r²SCAN+rVV10 that differs from rev-vdW-DF2's by over 2 μB, so that energy may include the slab's own magnetism.", "On a rigid slab the saddle has no imaginary mode, so its lowest one is left out of the rates.", "The top had the program's warning on its electronic state: unconfirmed state.", "The clean face's top has a moment in r²SCAN+rVV10 that differs from rev-vdW-DF2's by over 2 μB, so that energy may include the slab's own magnetism."]}, "run_times": ["a search for a fragment's layers with the learned potential PET-MAD (182 atoms): 11,547 s on 16 vCPUs (AMD EPYC).", "anneals by molecular dynamics, and relaxations with a learned potential, and not DFT (140 atoms): 46 s on one shared H100.", "relaxations with a learned potential, and not DFT (140 atoms): 2 s on one shared H100.", "rev-vdW-DF2 relaxation of a slab in our DFT code, 5 runs (140 atoms): 194 to 263 s each on 16 vCPUs (AMD EPYC).", "rev-vdW-DF2 single point on a slab in our DFT code, with a search for lower electronic states, 3 runs (140 atoms): 42 to 373 s each on 16 vCPUs (AMD EPYC, Intel Xeon).", "a search for a fragment's poses with the learned potential PET-MAD (89 atoms): 531 s on 16 vCPUs (AMD EPYC).", "a search for a step's saddles with the learned potential PET-MAD, 2 runs (89 to 145 atoms): 489 to 2,689 s each on 16 vCPUs (AMD EPYC, Intel Xeon).", "a search for a fragment's poses among spectators with the learned potential PET-MAD (145 atoms): 1,618 s on 16 vCPUs (Intel Xeon).", "rev-vdW-DF2 search for a saddle and its ends in our DFT code, with the learned potential PET-MAD choosing the steps (145 atoms): 2,539 s on 16 vCPUs (Intel Xeon).", "r²SCAN+rVV10 single point on a slab in our DFT code, with a search for lower electronic states (140 atoms): 210 s on 16 vCPUs (Intel Xeon).", "optB88-vdW single point on a slab in our DFT code, with a search for lower electronic states (140 atoms): 65 s on 16 vCPUs (Intel Xeon).", "RPBE single point on a slab in our DFT code, with a search for lower electronic states (140 atoms): 79 s on 16 vCPUs (Intel Xeon).", "rev-vdW-DF2 single point on a slab in our DFT code, with a search for lower electronic states (145 atoms): 433 s on 32 vCPUs (Intel Xeon).", "r²SCAN+rVV10 single point on a slab in our DFT code, with a search for lower electronic states (145 atoms): 2,616 s on 32 vCPUs (Intel Xeon).", "optB88-vdW single point on a slab in our DFT code, with a search for lower electronic states (145 atoms): 155 s on 32 vCPUs (AMD EPYC).", "RPBE single point on a slab in our DFT code, with a search for lower electronic states (145 atoms): 253 s on 32 vCPUs (Intel Xeon).", "rev-vdW-DF2 force constants of an adsorbate by finite differences in our DFT code (145 atoms): 1,275 s on 16 vCPUs (AMD EPYC)."]}